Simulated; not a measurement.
{"formula": "MgCd2S3", "space_group": "Imm2", "property": "point defect", "of": {"defect": "Mg on Cd's site"}, "method": {"name": "HSE06 supercell at one k-point, with the atoms held where r²SCAN left them after a search in PBEsol, and corrected for its size", "program": "VASP 6.6.1, with our DFT code for the band gap and the permittivities, and pydefect 0.10.1 for the correction", "known_error": "This sort of defect wasn't checked systematically, but donors' levels deeper than 0.1 eV were 0.3 eV from measured ones on average, and anion vacancies' 0.5 eV."}, "notes": ["Charges from +2 to −2 were calculated, in a supercell of 48 atoms whose images lie 10.1 Å apart. There, at one mean-value k-point, away from Γ, VASP relaxed 16 defect structures with PBEsol, and then, with r²SCAN, the best at each charge that the defect held. A relaxation stops, often at its first step in the second functional, once it is predicted to gain under 4 meV more in the first or 8 meV in the second, and that gain is counted. One that runs out of steps may have up to 50 meV left. The size correction (after Kumagai and Oba) uses a static permittivity of 7.9 to 8.0 by axis.", "VASP then ran HSE06 on one of the defect's structures and on the perfect cell, with the atoms held. Those are the states that were stable in r²SCAN or might become so, and the hybrid hasn't tested any other charge. The valence-band top is the perfect cell's highest level, moved by r²SCAN's step from its k-point to the true top, and the gap of 2.8 eV is HSE06's by our DFT code.", "An electron that might trap itself beside it wasn't sought. Only the nearest neighbours are listed, so longer bonds may be left out.", "The remaining notes are on the crystal's structure and ground state.", "The gap in r²SCAN is typically 20 to 30% too narrow, by our tests."], "caution": "Some of these results are doubtful; see the notes after them.", "values": {"host_band_gap_eV": 2.78, "stable_charges": [0], "transition_levels": []}, "structure": {"cell": {"a": 4.107, "b": 12.308, "c": 5.796}, "sites": [["Mg", "2a", 0, 0, 0], ["Cd", "4d", 0, 0.3347, 0.0031], ["S", "2b", 0, 0.5, 0.2676], ["S", "4d", 0, 0.162, 0.2444]], "relaxed_in": "r²SCAN", "starting_structure": "a calculated one from the Alexandria database"}, "ground_state": {"method": "r²SCAN", "program": "our DFT code", "energy_above_hull_meV_per_atom": 12, "magnetic_order": "none"}, "notes_on_the_results": {"notes": ["The defect is neutral at every Fermi level, with no level found in the gap. No positive state was found to be stable in the gap. No negative state was found to be stable in the gap.", "Counting from the valence-band top, the study from r²SCAN's energies, in the same gap, has no level in the gap.", "At a charge of 0, it has 4 S at 2.48 Å, where Cd had 4 S at 2.54 Å.", "HSE06 often makes so wide a gap too narrow, by a few tenths of an eV or, in the widest, by over 2 eV, so levels may lie further from one edge or both than is given, and one just inside the true gap may be missed.", "Another form of this crystal is 5 meV per atom lower, so this one may be unstable to a distortion that this supercell can't hold."]}, "run_times": {"this_property": ["Our DFT code, r²SCAN single point (6 atoms, 64 k-points): 7 s on 4 vCPUs (AMD EPYC).", "Our DFT code, HSE06 single point (6 atoms, 72 k-points): 27 s on 16 vCPUs (AMD EPYC).", "Our DFT code, r²SCAN single point with band energies (6 atoms, 135 k-points, bands at 4 k-points): 7 s on 4 vCPUs (AMD EPYC).", "Our DFT code, r²SCAN DFPT Γ-point phonons, permittivity and Born charges with their ground state (6 atoms, 120 k-points, further k-points of its own for the field's response): 30 s on 16 vCPUs (AMD EPYC).", "pydefect, finite-size charge corrections, 16 runs: 2 to 3 s each on 4 vCPUs (AMD EPYC), summing to 35 s.", "Its runs, timed or not, include those on the perfect crystal, and the semilocal search for the defect's structures."]}}